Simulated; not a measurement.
{"formula": "Zr5AlPb2", "space_group": "I4/mcm", "property": "electric field gradients and quadrupole couplings", "method": {"name": "r²SCAN", "program": "dft", "known_error": "In our tests on 74 crystals, none a known magnet or with a U, 83 quadrupole couplings lay typically 10% from the measured ones, but small ones can be far off, and in four salts with nearly degenerate d orbitals Fe's Mössbauer splittings were mostly 1.6 to 3 times too large."}, "notes": ["The gradients are for atoms at rest. Vzz is the tensor's principal value of largest size. A coupling is the size of eQVzz/h, for the isotope's tabulated quadrupole moment Q (Stone, IAEA, INDC(NDS)-0833, 2021). A site's number counts its element's sites in the structure's order.", "Spin–orbit coupling is left out, which can move the gradients at and beside Pb. In our tests it moved some heavy elements' by next to nothing, and Bi's in Bi₂Se₃ by over half.", "We haven't compared a gradient at Pb with measurement, so the known error doesn't cover it.", "The gradients are those of the magnetic state, whose order, uneven filling of the orbitals or slight distortion can give a site a gradient or an asymmetry that the structure's symmetry forbids. Where it makes a site's atoms differ, the largest is given. An NQR line leaves out the hyperfine field of that order, which would split it."], "caution": "Some of these results are doubtful; see the notes after them.", "structure": {"cell": {"a": 11.329, "c": 5.573}, "sites": [["Zr", "4b", 0, 0.5, 0.25], ["Zr", "16k", 0.0756, 0.2122, 0], ["Al", "4a", 0, 0, 0.25], ["Pb", "8h", 0.1645, 0.6645, 0]], "relaxed_in": "r²SCAN", "starting_structure": "a calculated one from the Materials Cloud three-dimensional crystals database, as copied in the data set Massive Atomic Diversity"}, "values": {"sites": {"Zr1": {"Vzz_1e21_V_per_m2": 8.02, "asymmetry": 0.0, "isotope": "91Zr", "quadrupole_coupling_size_MHz": 34.1, "highest_NQR_line_MHz": 10.2}, "Zr2": {"Vzz_1e21_V_per_m2": -2.73, "asymmetry": 0.54, "isotope": "91Zr", "quadrupole_coupling_size_MHz": 11.6, "highest_NQR_line_MHz": 3.31}, "Al": {"Vzz_1e21_V_per_m2": 1.52, "asymmetry": 0.0, "Vzz_axis": "along c (towards a neighbouring Al)", "isotope": "27Al", "quadrupole_coupling_size_MHz": 5.4, "highest_NQR_line_MHz": 1.62}, "Pb": {"Vzz_1e21_V_per_m2": 24.9, "asymmetry": 0.87}}}, "ground_state": {"method": "r²SCAN", "program": "dft", "energy_above_hull_meV_per_atom": 0, "magnetic_order": "ferromagnetic", "kind_of_order_is_decided_in_this_method": false}, "notes_on_the_results": {"notes": ["By Löwdin's projections, Al's p orbital along the axis of Vzz holds 0.73 electrons, and the two across it 0.92 each on average. These counts move charge from anions to cations, so they compare only between sites with like neighbours, and to about 0.03 electron. In our tests an imbalance of under 0.2 electron followed the gradient poorly.", "At Zr1, Zr2 and Pb, a coarser mesh of k-points may change the gradient by up to a quarter, or by 0.04 × 10²¹ V/m² where it is small.", "Where the asymmetry is near 1, Vzz's sign and axis say little.", "The remaining notes are on the crystal's structure and ground state.", "The magnetic order is undecided, since the lowest states are too close to rank with confidence. DFT often gives a metal weak moments that the real one lacks, so this one's may not be real."]}, "run_times": {"this_property": ["r²SCAN single point with electric field gradients, 2 runs (16 atoms, spin-polarised): 35 s (320 k-points) and 77 s (648 k-points) on 16 vCPUs (AMD EPYC).", "r²SCAN single point (16 atoms, 320 k-points, spin-polarised): 62 s on 16 vCPUs (AMD EPYC).", "Together these used 46 vCPU-minutes."]}}